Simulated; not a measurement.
{"formula": "CrP2O6", "space_group": "C2/c", "property": "orbital make-up of the electronic states", "method": {"name": "r²SCAN+U (U = 1 eV on Cr), with Löwdin's projections of the states", "program": "our DFT code", "known_error": "In our tests on eleven compounds of Cr to Ni, VASP's U, which acts on other orbitals than our DFT code's, gave the d states 1 to 9 points more of the valence edge, in one made the lowest empty state another band's, and moved the d states' centre up by up to 0.4 eV and the anion's p down by up to 0.6 in the five where those were compared, while another choice of orbitals often changes a share by 10 to 60% of itself."}, "notes": ["Our DFT code projects the states on free atoms' orbitals, made orthogonal by Löwdin's method, and our own script averages over energy, so counts and shares are approximate.", "A shell's centre is the mean energy of the middle 80% of its filled states, over all its element's atoms, and its marks are the means around their 10% and 90% points. Its count includes its share of the bonds, so a formally empty shell has one too.", "Energies are from the valence-band top, and states are counted down to −12 eV. A shell may have gaps between its marks, so its centre is a mean and needn't be a level. Weight in a distant band can pull a mark far out, and the centre too.", "The U lowers the filled states of the shell that it acts on and raises the empty ones, so these figures depend on its size.", "The shares of the highest filled and the lowest empty state are means over any states that are degenerate with them. Those within 0.3 eV can differ, since a flatter band nearby can outweigh that state.", "The rest of the states lies in shells that aren't named, such as most elements' outer s, or in no orbital, as between the atoms. Most metals' empty p shells aren't projected on, so their neighbours' counts and shares take in part of that weight.", "The remaining notes are on the crystal's structure and ground state.", "In our tests on oxides, the gap in r²SCAN with a U missed measured ones by 0.5 eV on average, and was about as often too wide as too narrow.", "r²SCAN+U can choose the wrong magnetic order, or give one to a crystal that really has none."], "caution": "Some of these results are doubtful; see the notes after them.", "values": {"filled_shells": {"Cr 3d": {"electrons_per_atom": 4.3, "centre_eV": -1.64, "lower_mark_eV": -6.2, "upper_mark_eV": -0.3}, "P 3p": {"electrons_per_atom": 0.9, "centre_eV": -7.92, "lower_mark_eV": -10.9, "upper_mark_eV": -4.6}, "O 2p": {"electrons_per_atom": 4.7, "centre_eV": -5.83, "lower_mark_eV": -8.9, "upper_mark_eV": -3.7}}, "shares_within_0.3_eV_of_the_valence_band_top_percent": {"Cr 3d": 80, "O 2p": 11, "P 3p": 1, "the rest": 8}, "shares_within_0.3_eV_of_the_conduction_band_bottom_percent": {"Cr 3d": 75, "O 2p": 9, "P 3p": 2, "the rest": 14}, "shares_of_the_highest_filled_state_percent": {"Cr 3d": 79, "O 2p": 12, "P 3p": 1, "the rest": 8}, "shares_of_the_lowest_empty_state_percent": {"Cr 3d": 76, "O 2p": 4, "P 3p": 3, "the rest": 17}}, "structure": {"cell": {"a": 13.12, "b": 8.218, "c": 9.887, "beta": 120.24}, "sites": [["Cr", "4c", 0.25, 0.25, 0], ["Cr", "4e", 0, 0.5541, 0.25], ["P", "8f", 0.0102, 0.2391, 0.4777], ["P", "8f", 0.1855, 0.0023, 0.1933], ["O", "8f", 0.0334, 0.2636, 0.9094], ["O", "8f", 0.037, 0.3819, 0.4108], ["O", "8f", 0.0816, 0.1257, 0.1624], ["O", "8f", 0.1252, 0.1276, 0.5546], ["O", "8f", 0.2236, 0.4127, 0.8301], ["O", "8f", 0.226, 0.0718, 0.8478]], "relaxed_in": "r²SCAN+U (U = 1 eV on Cr)", "starting_structure": "a calculated one from the Materials Project"}, "ground_state": {"method": "r²SCAN+U", "program": "our DFT code", "energy_above_hull_meV_per_atom": 50, "magnetic_order": "ferrimagnetic"}, "notes_on_the_results": {"notes": ["What a shell has below the lowest energy that is counted, as in the 2s bands of N, O and F, is left out, so its count can be short. That limit may run through a band here, so the marks and centres of P 3p may depend on it.", "The remaining notes are on the crystal's structure and ground state.", "Its opposed Cr moments are equal, as in an antiferromagnet, and it counts as ferrimagnetic only because no symmetry relates their sites.", "The electrons with a U may settle in several states, and this is the lowest that a search found in this cell."]}, "run_times": {"this_property": ["Our DFT code, r²SCAN+U single point with density of states (36 atoms, 4×4×4 k-mesh, 9×9×9 k-mesh for the density of states, spin-polarised): 4.0 min on 16 vCPUs (AMD EPYC)."]}}